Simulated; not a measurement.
{"material": "amorphous SiO₂/largely crystalline HfO₂ with an oxide layer of 50% Ta and 50% Tl", "family": "dipole layers between amorphous silica and largely crystalline hafnia", "design": {"dopant": "Tl", "codopant": "Ta", "share": 50}, "added_cations_1e14_per_cm2": {"Ta": 3.63, "Tl": 3.63}, "method": "Learned potentials made this structure. NEP89 quenched the two films, and PET-MAD relaxed them, and then, with every mass set to 25 u, melted the middle of the stack at 5000 K, held it at 3200 K for 4.5 ps, cooled it to 1400 K in 9 ps and then to 100 K, and relaxed it. r²SCAN at 500 eV (PAW, Γ point, dipole correction) then relaxed it for up to 12 steps, towards 0.12 eV/Å. Atoms tagged 0 stayed where the potentials put them, and those tagged 2 moved as one body. The undoped stacks' and crystalline oxides' values were calculated beforehand in the DFT code, with the same PAW files. A threshold shift is the vacuum step of a blank, which is the same stack with a layer of HfO₂, less this stack's.", "check_against_measurements": "This method missed its check: for six elements, differences between mean shifts were 0.32 V off, where 0.25 was allowed and predicting no change gives 0.44. That supports a large change's direction, and not its size. The other quantities are unchecked. No measured shift was compared for Tl.", "limits": "There is no silicon channel, gate metal or fixed charge, and the layer was put at the interface by hand. The potentials have no explicit long-range electrostatics. PET-MAD's energies favour large dipoles more than r²SCAN's do, so it probably exaggerates differences between layers. The slab's free faces can set its gap. The melt's height is fixed by an assumed volume for each oxide, which the added thickness mostly repeats.", "note": "This is one small glass. Its step scatters from glass to glass by 0.6 to 1.2 V, depending on the layer, so only the mean of many is a prediction. A state's shares are as the DFT code divides it among the atoms, and another division would give other shares.", "zero_of_the_shifts": "The blank only adds HfO₂ to HfO₂, which should shift nothing, yet its vacuum step lies 0.26 ± 0.05 V from that of the stack with no layer, for an unknown cause. So the zero of these shifts is unsure by about that much, and those from the blank were mostly more negative than the measured ones.", "threshold_shift_of_all_cells_V": {"mean": -0.627, "standard_error": 0.073, "cells": 128, "mean_from_the_stack_with_no_layer": -0.362}, "r2SCAN": {"vacuum_step_hafnia_less_silica_eV": -0.29, "slab_gap_eV": 3.729, "highest_filled_state_shares": {"O": 0.92, "Si": 0.0, "Hf": 0.04, "Ta": 0.0, "Tl": 0.03}, "lowest_empty_state_shares": {"O": 0.36, "Si": 0.02, "Hf": 0.01, "Ta": 0.1, "Tl": 0.51}, "threshold_shift_V": -0.506, "largest_force_left_eV_per_angstrom": 0.988, "dopants": {"Ta": {"effective_coordination_number": 4.55, "oxygen_bond_angstrom": 1.899, "share_of_its_oxygens_on_Si": 0.11, "share_of_its_oxygens_on_Hf": 0.72}, "Tl": {"effective_coordination_number": 2.81, "oxygen_bond_angstrom": 2.512, "share_of_its_oxygens_on_Si": 0.15, "share_of_its_oxygens_on_Hf": 0.69}}, "Si_O_Si_bridges": 46, "oxygens_on_one_Si": 4, "O_O_bonds": 0}, "structure_from_the_learned_potentials": {"cell_angstrom": [10.5, 10.5, 29.0], "elements": "O Si O O Si O O O Si O O O Si Si O O Si O O Si Si Si O O O O O O O Si Si O O Si O Si Si O Si O O O O O O O Si O O Si O Si O Si O Si O O O Si O O O Si O O Si Si O O O O O O Hf O O Hf O Hf O Hf O O Hf O O O O O O Hf O O Hf Hf O O Hf O Hf O O O O O O Hf Hf Hf O Hf O Hf Hf O Hf O O O O Hf O O O Hf Hf O O Hf O O O Hf O O Hf O O O Hf O O O O O O O O O Ta O Tl Tl Ta O Tl Tl Ta O O O Ta O", "tags": "11101001111001111000000001101101110011010000100011111010011010010000101122212222121121212211212111112211211111222112112211221221122212111222122111111111111111111111", "positions_angstrom": [[1.988, 9.162, 10.455], [9.801, 9.679, 13.066], [5.963, 6.169, 8.953], [5.727, 4.44, 7.14], [3.384, 8.502, 11.081], [9.86, 3.636, 5.74], [4.069, 10.345, 7.479], [7.65, 8.007, 10.388], [0.773, 1.579, 11.696], [6.844, 3.893, 9.519], [3.133, 7.408, 12.187], [3.89, 1.062, 5.136], [5.192, 7.603, 5.924], [6.188, 1.266, 10.629], [1.01, 4.622, 9.901], [3.135, 5.867, 9.077], [1.499, 5.992, 9.131], [2.062, 2.992, 5.489], [9.553, 6.292, 5.898], [6.739, 4.906, 8.298], [4.602, 10.347, 5.934], [10.162, 10.208, 6.366], [0.714, 2.523, 7.676], [4.682, 3.587, 5.052], [3.867, 2.398, 7.395], [8.284, 9.49, 12.566], [2.318, 1.382, 12.117], [0.279, 1.008, 5.569], [8.949, 2.378, 8.946], [8.555, 8.673, 9.194], [3.622, 2.554, 5.775], [0.739, 7.032, 10.118], [4.933, 1.756, 11.553], [7.115, 8.953, 11.607], [6.201, 0.14, 6.101], [4.479, 6.776, 8.768], [0.551, 8.507, 10.754], [0.547, 1.383, 10.11], [4.22, 1.172, 8.421], [3.243, 1.06, 9.692], [7.399, 4.626, 5.164], [4.439, 8.884, 5.226], [8.222, 4.952, 7.611], [5.248, 6.187, 5.13], [5.712, 1.39, 9.066], [1.017, 6.368, 7.606], [5.783, 4.693, 5.548], [9.318, 7.638, 8.234], [0.323, 5.538, 12.466], [0.094, 4.481, 11.252], [4.005, 9.877, 11.694], [3.584, 0.874, 11.283], [10.33, 0.629, 12.557], [8.778, 4.847, 6.065], [6.506, 10.223, 10.855], [7.301, 9.563, 6.604], [8.658, 9.953, 5.825], [0.436, 3.111, 12.039], [0.217, 8.528, 12.35], [10.303, 7.266, 6.99], [7.509, 2.086, 11.097], [10.142, 0.188, 7.92], [4.367, 7.405, 7.295], [8.158, 3.181, 10.102], [7.586, 9.566, 8.206], [0.325, 8.695, 6.336], [10.347, 1.604, 8.688], [0.586, 2.57, 6.061], [9.036, 4.333, 10.819], [6.732, 8.081, 6.201], [9.802, 9.297, 10.057], [4.348, 7.978, 9.861], [8.82, 9.296, 21.933], [5.32, 6.573, 22.133], [1.821, 8.048, 23.518], [7.157, 5.209, 20.276], [3.562, 1.652, 23.942], [0.067, 0.211, 22.412], [5.313, 4.044, 21.936], [0.067, 5.46, 22.419], [8.986, 5.046, 18.342], [5.322, 8.047, 23.523], [0.155, 5.273, 20.308], [8.957, 2.141, 18.492], [7.068, 0.209, 22.42], [3.546, 9.967, 20.339], [7.066, 1.649, 23.947], [0.853, 5.972, 15.699], [0.07, 9.343, 23.886], [1.818, 6.573, 22.13], [6.986, 7.897, 19.76], [8.88, 3.712, 19.876], [1.817, 1.324, 22.126], [4.86, 0.162, 14.397], [8.814, 2.796, 23.523], [3.698, 1.595, 18.066], [5.209, 0.171, 18.293], [7.062, 2.738, 20.028], [6.998, 1.345, 18.483], [8.864, 4.74, 14.668], [1.814, 2.795, 23.52], [7.073, 9.343, 23.896], [10.331, 0.613, 16.884], [0.01, 7.981, 20.193], [3.57, 6.903, 23.942], [10.471, 0.009, 19.979], [2.017, 0.31, 18.426], [5.308, 3.97, 19.783], [0.2, 6.582, 18.69], [1.686, 9.249, 19.739], [0.067, 1.648, 23.943], [3.568, 5.46, 22.417], [8.819, 6.574, 22.132], [8.548, 10.353, 16.161], [1.894, 4.0, 19.836], [8.817, 1.326, 22.13], [2.174, 4.157, 16.47], [9.007, 7.6, 18.187], [3.572, 9.346, 23.894], [0.071, 6.901, 23.947], [0.223, 2.712, 20.111], [8.722, 9.008, 19.75], [5.325, 9.294, 21.937], [5.318, 1.322, 22.133], [7.044, 10.472, 20.259], [8.821, 8.047, 23.52], [7.067, 5.459, 22.421], [3.445, 2.555, 16.362], [1.553, 2.77, 17.984], [3.567, 0.21, 22.416], [7.058, 4.092, 23.897], [1.824, 9.294, 21.933], [6.585, 6.739, 16.649], [5.314, 2.797, 23.522], [8.169, 10.036, 18.086], [1.597, 7.987, 18.229], [5.342, 9.257, 19.75], [8.809, 4.046, 21.939], [7.072, 6.899, 23.948], [1.815, 4.044, 21.936], [7.408, 6.301, 18.514], [0.06, 4.091, 23.893], [3.563, 4.094, 23.894], [3.572, 5.13, 20.352], [7.114, 9.16, 15.286], [3.53, 2.676, 19.744], [1.702, 5.21, 18.195], [9.814, 9.64, 14.658], [3.711, 5.39, 16.197], [1.116, 3.515, 14.855], [5.542, 9.019, 14.381], [7.351, 1.356, 16.391], [1.725, 9.202, 15.825], [6.802, 5.643, 14.165], [0.113, 4.992, 14.343], [4.47, 7.948, 18.437], [5.57, 2.479, 14.911], [3.633, 5.236, 12.372], [4.745, 6.732, 17.03], [5.476, 2.698, 18.125], [5.461, 5.421, 18.377], [4.449, 7.931, 15.472], [0.282, 1.406, 18.516], [6.063, 8.272, 12.639]]}, "structure_after_r2SCAN": {"cell_angstrom": [10.5, 10.5, 29.0], "elements": "O Si O O Si O O O Si O O O Si Si O O Si O O Si Si Si O O O O O O O Si Si O O Si O Si Si O Si O O O O O O O Si O O Si O Si O Si O Si O O O Si O O O Si O O Si Si O O O O O O Hf O O Hf O Hf O Hf O O Hf O O O O O O Hf O O Hf Hf O O Hf O Hf O O O O O O Hf Hf Hf O Hf O Hf Hf O Hf O O O O Hf O O O Hf Hf O O Hf O O O Hf O O Hf O O O Hf O O O O O O O O O Ta O Tl Tl Ta O Tl Tl Ta O O O Ta O", "tags": "11101001111001111000000001101101110011010000100011111010011010010000101122212222121121212211212111112211211111222112112211221221122212111222122111111111111111111111", "positions_angstrom": [[2.031, 9.144, 10.459], [9.826, 9.518, 12.984], [5.973, 6.18, 8.934], [5.727, 4.44, 7.14], [3.434, 8.532, 11.119], [9.86, 3.636, 5.74], [4.069, 10.345, 7.479], [7.685, 7.99, 10.336], [0.753, 1.512, 11.704], [6.844, 3.89, 9.514], [3.269, 7.524, 12.33], [3.89, 1.062, 5.136], [5.192, 7.603, 5.924], [6.201, 1.249, 10.629], [1.03, 4.595, 9.968], [3.149, 5.832, 9.042], [1.518, 5.936, 9.122], [2.062, 2.992, 5.489], [9.553, 6.292, 5.898], [6.739, 4.906, 8.298], [4.602, 10.347, 5.934], [10.162, 10.208, 6.366], [0.714, 2.523, 7.676], [4.682, 3.587, 5.052], [3.867, 2.398, 7.395], [8.283, 9.442, 12.53], [2.32, 1.427, 12.088], [0.279, 1.008, 5.569], [8.953, 2.384, 8.939], [8.577, 8.688, 9.178], [3.622, 2.554, 5.775], [0.795, 7.004, 10.084], [4.948, 1.787, 11.535], [7.123, 8.9, 11.562], [6.201, 0.14, 6.101], [4.479, 6.776, 8.768], [0.589, 8.483, 10.676], [0.532, 1.351, 10.111], [4.22, 1.172, 8.421], [3.227, 1.104, 9.677], [7.399, 4.626, 5.164], [4.439, 8.884, 5.226], [8.222, 4.952, 7.611], [5.248, 6.187, 5.13], [5.714, 1.37, 9.064], [1.017, 6.368, 7.606], [5.783, 4.693, 5.548], [9.318, 7.638, 8.234], [0.323, 5.398, 12.608], [0.084, 4.444, 11.308], [4.042, 9.936, 11.659], [3.59, 0.92, 11.262], [10.394, 0.487, 12.568], [8.778, 4.847, 6.065], [6.525, 10.208, 10.857], [7.301, 9.563, 6.604], [8.658, 9.953, 5.825], [0.311, 3.02, 12.061], [0.214, 8.393, 12.231], [10.303, 7.266, 6.99], [7.517, 2.086, 11.09], [10.142, 0.188, 7.92], [4.367, 7.405, 7.295], [8.161, 3.185, 10.099], [7.586, 9.566, 8.206], [0.325, 8.695, 6.336], [10.347, 1.604, 8.688], [0.586, 2.57, 6.061], [9.036, 4.35, 10.803], [6.732, 8.081, 6.201], [9.846, 9.301, 10.006], [4.338, 7.955, 9.876], [8.891, 8.248, 21.761], [5.392, 5.525, 21.961], [1.893, 6.999, 23.346], [7.215, 4.195, 20.077], [3.634, 0.603, 23.77], [0.139, -0.837, 22.24], [5.385, 2.996, 21.764], [0.139, 4.412, 22.247], [8.996, 4.015, 18.116], [5.394, 6.998, 23.351], [0.211, 4.261, 20.069], [9.035, 1.133, 18.389], [7.14, -0.839, 22.248], [3.628, 8.915, 20.165], [7.138, 0.601, 23.775], [0.284, 5.517, 15.88], [0.142, 8.294, 23.714], [1.89, 5.524, 21.958], [7.045, 6.861, 19.602], [8.951, 2.729, 19.699], [1.889, 0.275, 21.954], [4.888, -0.616, 14.723], [8.886, 1.748, 23.351], [3.787, 0.535, 17.946], [5.3, -0.84, 18.165], [7.12, 1.735, 19.899], [7.069, 0.348, 18.407], [8.816, 3.935, 14.389], [1.886, 1.747, 23.348], [7.145, 8.294, 23.724], [10.37, -0.51, 16.891], [0.087, 6.948, 19.936], [3.642, 5.855, 23.77], [10.569, -1.021, 19.892], [2.102, -0.705, 18.311], [5.371, 2.969, 19.61], [0.266, 5.598, 18.352], [1.772, 8.201, 19.57], [0.138, 0.6, 23.771], [3.64, 4.412, 22.245], [8.891, 5.525, 21.96], [8.553, 9.416, 16.061], [1.942, 3.016, 19.663], [8.889, 0.278, 21.958], [2.323, 3.073, 16.335], [9.015, 6.594, 18.004], [3.644, 8.297, 23.722], [0.143, 5.852, 23.775], [0.302, 1.699, 19.992], [8.785, 7.957, 19.594], [5.397, 8.245, 21.765], [5.39, 0.274, 21.961], [7.106, 9.446, 20.117], [8.893, 6.998, 23.348], [7.139, 4.41, 22.249], [3.521, 1.496, 16.215], [1.609, 1.737, 17.839], [3.639, -0.839, 22.244], [7.13, 3.043, 23.725], [1.896, 8.246, 21.761], [6.64, 5.678, 16.405], [5.386, 1.749, 23.35], [8.19, 9.029, 17.972], [1.707, 6.985, 18.017], [5.43, 8.224, 19.596], [8.88, 2.997, 21.767], [7.144, 5.851, 23.776], [1.886, 2.996, 21.764], [7.454, 5.287, 18.311], [0.132, 3.043, 23.721], [3.635, 3.046, 23.722], [3.633, 4.124, 20.17], [7.157, 8.207, 15.126], [3.596, 1.672, 19.567], [1.774, 4.184, 17.96], [9.887, 9.25, 14.527], [3.698, 4.453, 15.956], [1.126, 3.047, 14.785], [5.519, 8.278, 14.315], [7.43, 0.436, 16.298], [1.754, 8.391, 15.721], [6.805, 4.884, 13.831], [0.023, 4.504, 14.376], [4.574, 6.965, 18.211], [5.768, 1.749, 15.03], [3.4, 5.31, 12.815], [4.81, 5.745, 16.823], [5.546, 1.689, 17.959], [5.486, 4.404, 18.159], [4.534, 6.94, 15.234], [0.362, 0.38, 18.45], [6.079, 8.077, 12.456]]}, "run_times": ["melt and quench of 2 cells with the learned potential PET-MAD, 64 runs (164 atoms): 2,117 to 5,622 s each on 4 vCPUs (AMD EPYC, Intel Xeon).", "r²SCAN relaxation, 128 runs (164 atoms): 115 to 777 s each on 16 vCPUs (AMD EPYC, Intel Xeon).", "HSE06 single point, 4 runs (164 atoms): 643 to 810 s each on 16 vCPUs (AMD EPYC)."]}